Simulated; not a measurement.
{"formula": "Na3In(PO4)2", "space_group": "C2/m", "property": "Seebeck coefficient against doping and temperature", "of": {"carriers": "holes"}, "method": {"name": "Boltzmann equation at a constant relaxation time, on HSE06's bands with spin–orbit coupling, as our own script fitted them to its levels and r²SCAN's", "program": "The DFT code and BoltzTraP2 26.3.1", "known_error": "In our only tests with gaps over 1 eV in r²SCAN, on three oxides and TiCoSb, whose gaps reach 2.2 eV, it fell short of all 14 measured coefficients, typically by a third."}, "notes": ["BoltzTraP2 interpolated the bands from 209 k-points that symmetry leaves distinct, and misses further points near the edges by about 1 meV.", "Each mass is that of one parabolic band with as many holes and the same conductivity or Seebeck coefficient.", "The values without an axis are for grains of all orientations side by side. In so low a symmetry the axes are the conductivity's principal ones, which are found anew at each doping and temperature.", "While one sign of carrier conducts, the coefficient depends on how the relaxation time changes with energy, and not on its length. The second set of values has scattering in proportion to the density of states, which in doped crystals missed measurements by more, nearly always falling short, and sometimes had the wrong sign.", "Doping only moves the Fermi level in the static crystal's bands, which is crude at 10²¹ per cm³. Phonon drag and polarons are left out, and whether the crystal can be so doped or so heated isn't calculated.", "The remaining notes are on the crystal's structure and ground state.", "The gap in r²SCAN is typically 20 to 30% too narrow, by our tests."], "caution": "Some of these results are doubtful; see the notes after them.", "values": {"net_doping_per_cm3": [1e+18, 1e+19, 1e+20, 1e+21], "seebeck_coefficient_microvolt_per_K": {"300 K": [603, 406, 217, 84], "600 K": [706, 508, 313, 139], "900 K": [760, 561, 364, 176]}, "seebeck_coefficient_with_scattering_by_density_of_states_microvolt_per_K": {"300 K": [539, 342, 157, 24], "600 K": [633, 435, 240, 71], "900 K": [690, 491, 295, 110]}, "seebeck_coefficient_by_axis_microvolt_per_K": {"best conducting": {"300 K": [601, 403, 215, 84], "600 K": [706, 508, 313, 140], "900 K": [758, 560, 362, 174]}, "second": {"300 K": [611, 414, 226, 93], "600 K": [715, 517, 322, 143], "900 K": [763, 564, 367, 175]}, "third": {"300 K": [588, 391, 200, 49], "600 K": [680, 482, 286, 119], "900 K": [755, 557, 361, 188]}}, "conductivity_over_relaxation_time_1e18_per_ohm_m_s": {"300 K": [0.013, 0.12, 1.2, 10], "600 K": [0.01, 0.1, 1.0, 8.8], "900 K": [0.0082, 0.082, 0.81, 7.1]}, "conductivity_over_relaxation_time_by_axis_1e18_per_ohm_m_s": {"best conducting": {"300 K": [0.017, 0.17, 1.7, 14], "600 K": [0.014, 0.14, 1.4, 12], "900 K": [0.011, 0.11, 1.1, 9.7]}, "second": {"300 K": [0.014, 0.14, 1.4, 13], "600 K": [0.013, 0.13, 1.3, 12], "900 K": [0.011, 0.11, 1.0, 9.3]}, "third": {"300 K": [0.0057, 0.056, 0.54, 3.3], "600 K": [0.0039, 0.039, 0.37, 2.7], "900 K": [0.0028, 0.028, 0.28, 2.3]}}, "fermi_level_below_the_valence_band_top_eV": {"300 K": [-0.12, -0.06, 0.01, 0.13], "600 K": [-0.3, -0.18, -0.05, 0.1], "900 K": [-0.51, -0.33, -0.15, 0.06]}, "conductivity_mass_in_electron_masses": {"300 K": [2.3, 2.3, 2.3, 2.8], "600 K": [2.7, 2.7, 2.8, 3.2], "900 K": [3.4, 3.4, 3.5, 4.0]}, "seebeck_mass_in_electron_masses": {"300 K": [2.3, 2.3, 2.4, 3.0], "600 K": [2.6, 2.6, 2.6, 2.7], "900 K": [2.6, 2.6, 2.6, 2.6]}, "highest_power_factor_over_relaxation_time_1e10_W_per_m_K2_s": {"300 K": 7.2, "600 K": 17, "900 K": 22}, "doping_at_that_power_factor_per_cm3": {"300 K": 1e+21, "600 K": 8e+20, "900 K": 1e+21}, "seebeck_coefficient_at_that_power_factor_microvolt_per_K": {"300 K": 84, "600 K": 157, "900 K": 179}, "with_a_coefficient_of_at_least_100_microvolt_per_K": {"highest_power_factor_over_relaxation_time_1e10_W_per_m_K2_s": {"300 K": 7.2}, "doping_at_that_power_factor_per_cm3": {"300 K": 7e+20}, "seebeck_coefficient_at_that_power_factor_microvolt_per_K": {"300 K": 100}}, "gap_of_these_bands_eV": 5.37}, "structure": {"cell": {"a": 8.635, "b": 5.466, "c": 7.023, "beta": 90.14}, "sites": [["Na", "2a", 0, 0, 0], ["Na", "4i", 0.3104, 0, 0.7854], ["In", "2c", 0, 0, 0.5], ["P", "4i", 0.3469, 0, 0.2775], ["O", "4i", 0.2454, 0, 0.4571], ["O", "4i", 0.2493, 0, 0.099], ["O", "8j", 0.0452, 0.2701, 0.7213]], "relaxed_in": "r²SCAN", "starting_structure": "a calculated one from the Materials Project"}, "ground_state": {"method": "r²SCAN", "program": "dft", "energy_above_hull_meV_per_atom": 0, "magnetic_order": "none"}, "notes_on_the_results": {"notes": ["The bands are r²SCAN's, corrected by a fit to HSE06's own levels at 49 k-points. Near the edges the fit misses a point that is left out of it by about 2 meV, on average.", "The bands have a gap of 5.37 eV, against a gap of 4.24 eV in r²SCAN with spin–orbit coupling.", "Within 0.3 eV of their top, the valence bands have maxima at the zone-boundary point k = (1, 0, 0) (one valley). Here k is in the reciprocal axes of the conventional cell. Valleys with a barrier of under 15 meV between them count as one.", "The highest power factor is sought among the dopings of 10¹⁷ to 10²¹ per cm³ that give the coefficient the carriers' own sign, and leave the Fermi level within 0.5 eV of the gap. At 300 K it is still rising at one of those limits. At 300 K its coefficient is under 100 μV/K in size, so the carriers' own conduction of heat would leave a poor thermoelectric."]}, "run_times": {"this_property": ["r²SCAN+SOC single point with band energies, 5 runs (14 atoms, 64 k-points): from 8 s (bands at 6 k-points) to 24 s (bands at 125 k-points) on 16 vCPUs (AMD EPYC), summing to 70 s.", "Gaussian-process model of a hybrid's correction to the bands, 3 runs: 1 s each on 4 vCPUs (Intel Xeon), summing to 3 s.", "HSE06+SOC single point with band energies, 2 runs (14 atoms, 24 k-points, light settings): 56 s (bands at 17 k-points) and 64 s (bands at 21 k-points) on 16 vCPUs (AMD EPYC).", "BoltzTraP2, band interpolation and Boltzmann transport (14 atoms, 7 bands, 209 irreducible k-points): 5 s on 4 vCPUs (Intel Xeon).", "BoltzTraP2, band interpolation and search for valleys (14 atoms, 7 bands, 209 irreducible k-points): 3 s on 4 vCPUs (Intel Xeon).", "Together these used 51 vCPU-minutes."]}}